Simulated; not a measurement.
{"formula": "Ba2LaInO5", "space_group": "Cmc2_1", "property": "relaxed structure and formation energy", "method": {"name": "r²SCAN", "program": "dft", "known_error": "On oxides and halides in our tests, it missed measured formation enthalpies by 0.07 eV per atom and volumes by 1% on average. Its competing phases and elements may have used any of our builds. Put on one zero, their energies agreed within 0.13 meV per atom in nine of ten, but about one magnetic run in fifty ended in another state."}, "notes": ["A learned potential took the relaxation's first steps, and DFT finished it. No distortion of lower symmetry was looked for, except any that an order of spins or orbitals brings, so the crystal may be unstable against one.", "The hull is built from a list of measured and predicted phases of these elements, in the same method. Most of those were relaxed by a learned potential and then loosely by DFT, which in a few left the potential's cell as it was.", "A label such as Ba1 counts that element's sites, in the structure's order.", "The formation energy is relative to bcc Ba, double hcp La, tetragonal In and O₂ molecules.", "Our list of phases has no other structure of this formula, so none was compared.", "The gap in r²SCAN is typically 20 to 30% too narrow, by our tests."], "values": {"formation_energy_eV_per_atom": -2.767, "energy_above_hull_meV_per_atom": 53, "cohesive_energy_eV_per_atom": 5.5, "band_gap_eV": 2.93, "gap_is_direct": false, "least_direct_gap_eV": 3.09, "density_g_per_cm3": 6.39, "volume_Å3_per_atom": 17.55, "magnetic_order": "none", "dimensions_of_bonding": 3, "is_polar": true, "nearest_neighbours_Å": {"In–O": 2.08, "La–O": 2.38, "Ba–O": 2.65}, "neighbours": {"Ba1 and Ba2": "8 O at 2.65 to 3.18 Å", "La": "6 O at 2.38 to 2.52 Å [LaO₆ octahedron, angles 79 to 103°]", "In": "5 O at 2.08 to 2.39 Å [InO₅ trigonal bipyramid]", "O1": "2 In at 2.12 Å (122° apart), 1 La at 2.52 Å and 2 Ba at 2.85 and 3.18 Å", "O2": "2 La at 2.44 Å and 3 Ba (1 at 2.66 and 2 at 2.78 Å)", "O3": "1 In at 2.39 Å, 2 La at 2.42 Å and 3 Ba (1 at 3.02 and 2 at 3.09 Å)", "O4": "1 In at 2.20 Å, 1 La at 2.38 Å and 4 Ba (2 at 2.92 and 2 at 3.00 Å)", "O5": "1 In at 2.08 Å and 4 Ba (2 at 2.65 and 2 at 2.70 Å)"}, "shortest_distances_of_other_pairs_Å": {"Ba–La": 3.46, "La–In": 3.49, "Ba–In": 3.55, "Ba–Ba": 3.7, "La–La": 3.7, "In–In": 3.7}, "lowest_mixture_of_other_formulas": [{"formula": "Ba3LaInO6", "space_group": "R-3c", "share_of_atoms": 0.611, "formation_energy_eV_per_atom": -2.82, "structure_is_by_analogy": true}, {"formula": "BaLaInO4", "space_group": "P2_1/c", "share_of_atoms": 0.389, "formation_energy_eV_per_atom": -2.82, "structure_is_by_analogy": true}], "energy_above_that_mixture_meV_per_atom": 53}, "structure": {"cell": {"a": 3.704, "b": 14.863, "c": 11.48}, "sites": [["Ba", "4a", 0, 0.1029, 0], ["Ba", "4a", 0, 0.1366, 0.3992], ["La", "4a", 0, 0.2174, 0.6815], ["In", "4a", 0, 0.4775, 0.2341], ["O", "4a", 0, 0.0491, 0.6519], ["O", "4a", 0, 0.2786, 0.043], ["O", "4a", 0, 0.3267, 0.3053], ["O", "4a", 0, 0.3774, 0.6946], ["O", "4a", 0, 0.4903, 0.91]], "relaxed_in": "r²SCAN", "before_relaxation": {"source": "a calculated one from the Alexandria database", "space_group": "Cmc2_1", "cell": {"a": 3.732, "b": 14.942, "c": 11.72}, "sites": [["Ba", "4a", 0, 0.1029, 0], ["Ba", "4a", 0, 0.1387, 0.3972], ["La", "4a", 0, 0.2165, 0.6792], ["In", "4a", 0, 0.4784, 0.2338], ["O", "4a", 0, 0.0489, 0.6507], ["O", "4a", 0, 0.2789, 0.0434], ["O", "4a", 0, 0.3232, 0.3028], ["O", "4a", 0, 0.3755, 0.6941], ["O", "4a", 0, 0.491, 0.9083]]}}, "notes_on_the_results": {"notes": ["Through its 8 O, Ba1 shares faces with 3 Ba, edges with 3 Ba, 3 La and 4 In, and corners with 4 Ba and 3 La. Through its 8 O, Ba2 shares faces with 3 Ba and 1 La, edges with 3 Ba, 2 La and 2 In, and corners with 4 Ba, 2 La and 3 In. Through its 6 O, La shares a face with 1 Ba, edges with 5 Ba, 2 La and 2 In, and corners with 5 Ba and 1 In. Through its 5 O, In shares edges with 6 Ba and 2 La, and corners with 3 Ba, 1 La and 2 In (In–O–In 122°).", "No moments survive from a start with parallel spins.", "The band gap is indirect, from the zone-boundary point k = (0.5, 0.5, 0) to Γ. The least direct gap lies at Γ. Here k is in the reciprocal axes of the conventional cell."]}, "run_times": {"relaxation_and_ground_state": ["The learned potential PET-MAD, first guess at the structure, which DFT may not use (18 atoms): 12 s on 4 vCPUs (AMD EPYC).", "r²SCAN single point, 2 runs (18 atoms): 32 s (144 k-points) and 39 s (48 k-points, spin-polarised) on 4 vCPUs (AMD EPYC).", "r²SCAN relaxation (18 atoms, 48 k-points, 7 steps): 19 s on 16 vCPUs (AMD EPYC).", "r²SCAN single point with band energies (18 atoms, 48 k-points, bands at 66 k-points): 20 s on 16 vCPUs (AMD EPYC).", "r²SCAN single point with band energies, 2 runs (18 atoms, 48 k-points): 25 s (bands at 11 k-points) and 30 s (bands at 22 k-points) on 4 vCPUs (AMD EPYC).", "Together these used 20 vCPU-minutes."]}}